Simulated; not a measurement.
{"material": "anatase TiO₂ with 4 P for Ti and 1 Ti vacancy in 16 formula units, in the lowest arrangement found, stress-free", "wanted": "its permittivity, soft modes and gap, as a capacitor's dielectric", "series": ["anatase TiO₂ with 4 M for Ti and 1 Ti vacancy in 16 formula units, in the lowest arrangement found, stress-free: M changes", "anatase TiO₂ with n times 4 P for Ti and 1 Ti vacancy, in the lowest arrangement found, stress-free: the share changes"], "method": "Plane-wave PAW DFT in VASP 6.6.1 (a patched build, r10 and r13), at 0 K and without spin, in a neutral periodic cell, Ti₁₁P₄O₃₂. It has a cutoff of 600 eV, mostly the GW potentials, a correction for Pulay stress, and 4 k-points, moved a quarter of a step off Γ. The learned potential PET-MAD relaxed all 215 distinct arrangements of the added and missing atoms. It then searched for distortions from 222 shaken starts, and PBEsol relaxed its lowest 4 minima and went on from the lowest. The arrangements had two searches, of which the second and longer favoured symmetric ones, and replaced the first only if PBEsol put it 3 meV per formula unit lower. As the cell repeats, its added P atoms form endless rows of sites under 4 Å apart, with the arrangement that is lowest in r²SCAN+rVV10 and PBEsol. As the cell repeats, its added P atoms form endless sheets of sites under 4 Å apart, with the arrangement that is lowest in the LDA. Each functional relaxed the atoms and the lattice itself, and went on downhill wherever a vibration at Γ was unstable, alone or with a strain, whose stiffness was taken from the learned potential. So only distortions with this cell's period were tried. PBEsol had put another form of the anatase cell, with 2.1% less volume, within 19 meV per formula unit of its own, so r²SCAN+rVV10 and the LDA then relaxed it too. Since the functionals then had different forms of the anatase cell, r²SCAN+rVV10, PBEsol and the LDA each relaxed another functional's form too. That gave no minimum of this phase over 0.5 meV per formula unit below the one that each functional already had, which may be such a form itself. Each functional's values are for the lowest minimum of this phase that it reached, to within 0.5 meV per formula unit, and any force constants that it takes from PBEsol are for PBEsol's own relaxation of that form or of its start. Force constants are by central differences: along all 138 directions in PBEsol, and along the soft and polar ones (36 in r²SCAN+rVV10 and 66 in the LDA) in the others, with PBEsol's between the rest. Optical permittivities and Born charges are by perturbation theory, which VASP doesn't have for meta-GGAs. So each permittivity that is labelled r²SCAN+rVV10 has that functional's structure and forces, but PBEsol's optical part and Born charges on that structure. For fields of 1 MV/cm, the atoms are relaxed at fixed strain under the field's forces on their zero-field Born charges, with the symmetry that the field leaves. Gaps are on a finer mesh through Γ. A hybrid's is for the r²SCAN+rVV10 structure, as PBEsol's gap there plus the hybrid's change from it on a coarse mesh. The dielectric-dependent hybrid is PBE0 with its share of exact exchange set to 1 over PBEsol's mean optical permittivity there.", "definitions": "Permittivities are relative and at fixed strain, for one domain with classical ions at 0 K, and have no part from moving walls, hopping defects or carriers. a, b and c are the conventional axes of the ideal anatase structure, as this cell deforms them. Where it shears them, values along a, b and c are along the three perpendicular directions that lie nearest to them. A mean is a third of the trace. A numerical range is for every force constant being 0.1 eV/Å² stiffer or softer, and a permittivity is given as over a value where a direction that carries a dipole is too flat to resolve. The permittivity between two fields is the change in electric displacement over the change in field, each applied to the relaxed cell. An axis's soft mode is the lowest transverse vibration that gives at least a tenth of the ions' permittivity along it, or else the one that gives most. Where several give about a tenth, a slight change in the forces can change which that is. A negative frequency is an imaginary one. A polar distortion is one that allows a polarisation which the ions on their ideal sites wouldn't, and may be only a dopant's off-centring. Shifts are from the nearest ideal sites, less the anions' mean shift. Their polarisation has no part from the electrons, and includes that of the atoms that move around a dopant or vacancy, which isn't ferroelectricity. Space groups hold within 0.012 Å, and coordinations are Hoppe's effective ones. A cell's framework is the bonds of the cations on Ti's sites, up to 1.3 times each one's mean length. The cell counts as its phase while it keeps most of the ideal framework's bonds, gains few others, and keeps roughly its shape, so it may be tilted, distorted, or rebuilt around a dopant.", "known_errors": ["Against measurements, where the first method is judged by marks that were set beforehand. In these checks alone, a cell with any polar distortion counts as having a 1/ε of 0, since none of the measured crystals is ferroelectric.", "1/ε of rutile, anatase, SnO₂ and GeO₂ at room temperature, in r²SCAN+rVV10, PBEsol and the LDA: 7 values are off by a mean 27%, 31% and 21%, or with signs −23%, −31% and −19% (mark 20%). That misses.", "1/ε of rutile, titanates and BaZrO₃ under 50 K, in r²SCAN+rVV10, PBEsol and the LDA: 6 values are off by a mean 32%, 49% and 31%, or with signs −27%, −49% and −2.7% (mark 20%). That misses.", "1/ε between undoped oxides or their axes, in r²SCAN+rVV10, PBEsol and the LDA: 20 changes are off by 23%, 24% and 26% of their mean size (mark 50%); the sign is right in 20, 20 and 20 of 20 (mark 80%). That passes. Scored again afterwards, with each polar cell's own permittivity: 20 changes are off by 24%, 26% and 26% of their mean size; the sign is right in 20, 19 and 20 of 20.", "1/ε with doping or alloying, in rutile, perovskites and MgO, where Al in rutile has only a sign, in r²SCAN+rVV10, PBEsol and the LDA: 7 changes are off by 132%, 122% and 136% of their mean size (mark 50%); the sign is right in 8, 5 and 7 of 10 (mark 80%). That misses. Scored again afterwards, with each polar cell's own permittivity: 7 changes are off by 62%, 72% and 63% of their mean size; the sign is right in 8, 6 and 7 of 10.", "SrTiO₃'s permittivity between ±1 MV/cm at room temperature, from a fit that is probably extrapolated, and which of two directions in rutile a field lowers more, in r²SCAN+rVV10, PBEsol and the LDA: 1 value is off by 39%, 54% and 17%, or with signs 39%, 54% and 17% (mark 30%); the sign is right in 1, 1 and 1 of 1 (mark 100%). That misses.", "Undoped oxides' soft modes at room temperature, in r²SCAN+rVV10, PBEsol and the LDA: 11 values are off by a mean 17%, 27% and 15%, or with signs −14%, −27% and −9% (mark 15%). That misses.", "Undoped oxides' lattice constants at room temperature, in r²SCAN+rVV10, PBEsol and the LDA: 12 values are off by a mean 0.2%, 0.3% and 1.2%, or with signs −0.2%, −0.3% and −1.2% (mark 0.5%). That passes.", "Undoped oxides' optical permittivity, which for the first method is PBEsol's on its structure, in r²SCAN+rVV10, PBEsol and the LDA: 7 values are off by a mean 15%, 16% and 15%, or with signs 15%, 16% and 15% (mark 10%). That misses.", "Undoped oxides' gaps, mostly optical ones, in HSE06, the dielectric-dependent hybrid, r²SCAN+rVV10, PBEsol and the LDA: 18 values are off by a mean 8%, 6%, 29%, 42% and 40%, or with signs −2.6%, 3.0%, −29%, −42% and −40% (mark 10%); 11 changes are off by 38%, 20%, 38%, 48% and 43% of their mean size (mark 50%); the sign is right in 10, 11, 10, 9 and 10 of 11 (mark 80%). That passes.", "A ferroelectric cell's permittivity is that of one frozen domain. So a dopant or strain that makes it more polar can lower it here, and yet raise it at room temperature, by bringing the Curie point nearer. No such permittivity has a check against measurements.", "A finer k-mesh moved a soft mode's force constant by up to 0.1 eV/Å² in rutile, anatase and SrTiO₃, which is about 3% of a permittivity of 100, and 30% of one of 1,000. Equivalent axes can differ by as much. Four cases were repeated whole on finer meshes, which moved their gaps by under 1%.", "In the first 63 repeats in Quantum ESPRESSO, with other potentials, PBEsol's 1/ε differed by a median 3%. Soft crystals differed more: KTaO₃'s permittivity was about 330 here and 2,500 there, and BaO's 109 and 75.", "A doped cell is one arrangement, and not an average over them. So the arrangement, and the cell's shape, can decide the sign of a change, and of a trend with the share.", "The learned potential slightly favours polar forms. Of the first 135 cells that were searched again from another seed, two ended lower, by 1 and 4 meV per formula unit. "], "doubts": ["Some of these results are doubtful; see the notes after them."], "static_permittivity_along_a_b_c": {"r²SCAN+rVV10": [30.9, 24.5, 15.0], "PBEsol": [35.2, 17.4, 14.6], "LDA": [24.2, 47.6, 14.5]}, "mean_static_permittivity": {"r²SCAN+rVV10": 23.5, "PBEsol": 22.4, "LDA": 28.8}, "principal_static_permittivities": {"r²SCAN+rVV10": [14.8, 24.6, 30.9], "PBEsol": [14.3, 17.7, 35.2], "LDA": [14.4, 24.2, 47.8]}, "optical_permittivity_along_a_b_c": {"PBEsol on the r²SCAN+rVV10 structure": [5.11, 4.59, 4.55], "PBEsol": [5.0, 4.49, 4.47], "LDA": [5.31, 5.07, 4.81]}, "along each form's most polarisable axis (a in r²SCAN+rVV10 and PBEsol, by PBEsol's values; b in the LDA)": {"static_permittivity's_numerical_range": {"r²SCAN+rVV10": [30.1, 31.9], "PBEsol": [34.2, 36.4], "LDA": [45.2, 50.6]}, "permittivity_between_fields_of_±1_MV_per_cm": {"r²SCAN+rVV10": 30.7, "PBEsol": 33.7, "LDA": 46.6}, "polarisation_gained_in_each_field_uC_per_cm2": {"r²SCAN+rVV10": [2.6, 2.66], "PBEsol": [2.77, 3.03], "LDA": [4.54, 3.53]}, "energy_stored_in_each_field_J_per_cm3": {"r²SCAN+rVV10": [1.28, 1.32], "PBEsol": [1.33, 1.49], "LDA": [2.23, 1.67]}}, "soft_mode_along_a_b_c_per_cm": {"r²SCAN+rVV10": [425, 66, 410], "PBEsol": [89, 124, 388], "LDA": [449, 69, 412]}, "its_share_of_the_ions'_permittivity": {"r²SCAN+rVV10": [0.1, 0.11, 0.06], "PBEsol": [0.13, 0.06, 0.07], "LDA": [0.08, 0.18, 0.06]}, "the_cell's_lowest_and_highest_optical_vibration_per_cm": {"PBEsol": [62, 1232]}, "gap_eV": {"r²SCAN+rVV10": 2.89, "PBEsol": 2.55, "LDA": 2.26, "HSE06": 4.1, "dielectric-dependent hybrid": 4.47}, "dielectric-dependent_hybrid's_share_of_exact_exchange": 0.21, "space_group": {"r²SCAN+rVV10": "P1, with a polar distortion", "PBEsol": "P1, with a polar distortion", "LDA": "P1, with a polar distortion"}, "a_b_c_A": {"r²SCAN+rVV10": [3.746, 3.995, 9.599], "PBEsol": [3.75, 4.053, 9.679], "LDA": [3.7, 3.894, 9.351]}, "angles_deg": {"r²SCAN+rVV10": [89.8, 90.7, 90.0], "PBEsol": [89.8, 90.8, 90.3], "LDA": [88.8, 90.1, 91.3]}, "volume_per_formula_unit_A3": {"r²SCAN+rVV10": 35.91, "PBEsol": 36.77, "LDA": 33.66}, "mean_polar_shift_of_Ti_along_a_b_c_A": {"r²SCAN+rVV10": [0.013, 0.12, 0.085], "PBEsol": [0.021, 0.094, 0.099], "LDA": [-0.063, 0.023, -0.035]}, "polarisation_of_the_ions'_shifts_by_formal_charges_uC_per_cm2": {"r²SCAN+rVV10": 38.2, "PBEsol": 35.8, "LDA": 30.6}, "what_explains_them_in_r²SCAN+rVV10": {"by_element": {"Ti": {"mean_bond_A": 1.905, "shortest_bond_A": 1.764, "coordination": 5.0, "largest_shift_A": 0.6, "mean_PBEsol_born_charge_along_a_b_c_e": [6.08, 5.02, 5.04]}, "P": {"mean_bond_A": 1.535, "shortest_bond_A": 1.482, "coordination": 3.9, "largest_shift_A": 1.11, "mean_PBEsol_born_charge_along_a_b_c_e": [4.16, 4.51, 3.53]}, "O": {"largest_shift_A": 1.25, "mean_PBEsol_born_charge_along_a_b_c_e": [-2.61, -2.29, -2.18]}}, "framework's_bonds": {"ideal": 90, "lost": 11, "new": 0}, "valence_edge": {"over_the_mean_potential_at_the_oxygen_cores_eV": 122.59, "elements'_shares": {"O": 0.96}}, "conduction_edge": {"over_the_mean_potential_at_the_oxygen_cores_eV": 125.48, "elements'_shares": {"Ti": 0.92, "O": 0.08}}}, "changes": {"from": "anatase TiO₂, stress-free", "1000 over the mean static permittivity": {"r²SCAN+rVV10": 21.6, "PBEsol": 25.3, "LDA": 12.4, "methods_agree_on_the_sign": "yes"}, "the permittivity between fields of ±1 MV/cm along the most polarisable axis": {"r²SCAN+rVV10": -26.6, "PBEsol": -28.9, "LDA": -6.5, "methods_agree_on_the_sign": "yes"}, "the gap, in eV": {"r²SCAN+rVV10": 0.34, "PBEsol": 0.41, "LDA": 0.15, "HSE06": 0.41, "dielectric-dependent hybrid": 0.97, "methods_agree_on_the_sign": "yes"}}, "r²SCAN+rVV10_structure": {"cell_A": [[7.493, 0.0, -0.05], [-0.002, 7.99, 0.016], [-0.061, 0.009, 9.599]], "fractional_positions": {"Ti": "0.0079 0.9848 0.0268; 0.2510 0.2542 0.4945; 0.0050 0.2990 0.2471; 0.2502 0.0145 0.7656; 0.9731 0.7240 0.2918; 0.2649 0.4760 0.7377; 0.4998 0.9823 0.0157; 0.7540 0.2677 0.4968; 0.4973 0.3169 0.2500; 0.7553 0.0277 0.7774; 0.7370 0.4829 0.7460", "P": "0.0094 0.5719 0.9139; 0.3089 0.8154 0.5290; 0.6988 0.8255 0.5497; 0.5586 0.7029 0.1512", "O": "0.0191 0.9212 0.2093; 0.2397 0.2388 0.7150; 0.9998 0.2229 0.4523; 0.2523 0.9917 0.9638; 0.2934 0.0066 0.5479; 0.0063 0.2049 0.0778; 0.2543 0.2586 0.2939; 0.0028 0.9929 0.7881; 0.0452 0.5189 0.2348; 0.2828 0.7607 0.6814; 0.8427 0.7669 0.4558; 0.1871 0.4787 0.9348; 0.2442 0.4675 0.5453; 0.0123 0.7392 0.9845; 0.1936 0.7509 0.4147; 0.0034 0.5762 0.7491; 0.4815 0.8717 0.2030; 0.7679 0.2499 0.7218; 0.5046 0.2583 0.4509; 0.7586 0.0025 0.9710; 0.7069 0.0167 0.5603; 0.5068 0.1877 0.1004; 0.7513 0.3029 0.2932; 0.5014 0.0167 0.8096; 0.4627 0.5438 0.2029; 0.7158 0.7694 0.7014; 0.5106 0.7713 0.4868; 0.8310 0.4815 0.9391; 0.7569 0.4781 0.5520; 0.5414 0.7321 0.9938; 0.7520 0.6873 0.2010; 0.5004 0.4879 0.7710"}}, "notes_on_the_results": {"doubts": ["The anatase cell ends in another form in the LDA than in r²SCAN+rVV10 and PBEsol, so their values are for different structures, in which some distances differ by about 0.9 Å or more, even at one volume."]}, "run_times": ["a search with the learned potential PET-MAD (47 atoms): 780 s on 16 vCPUs (AMD EPYC).", "a search with the learned potential PET-MAD (47 atoms): 828 s on 32 vCPUs (AMD EPYC).", "PBEsol relaxation in VASP, 7 runs (47 atoms): 372 to 873 s each on 32 vCPUs (AMD EPYC, Intel Xeon).", "PBEsol forces on displaced atoms in VASP, 22 runs (47 atoms): 1,013 to 3,745 s each on 32 vCPUs (AMD EPYC, Intel Xeon).", "r²SCAN+rVV10 relaxation in VASP, 7 runs (47 atoms): 717 to 1,265 s each on 32 vCPUs (AMD EPYC, Intel Xeon).", "PBEsol permittivity and Born charges by perturbation theory in VASP, 3 runs (47 atoms): 1,313 to 2,123 s each on 32 vCPUs (AMD EPYC, Intel Xeon).", "r²SCAN+rVV10 forces on displaced atoms in VASP, 12 runs (47 atoms): 790 to 1,944 s each on 32 vCPUs (AMD EPYC, Intel Xeon).", "LDA relaxation in VASP, 4 runs (47 atoms): 351 to 718 s each on 32 vCPUs (AMD EPYC, Intel Xeon).", "LDA forces on displaced atoms in VASP, 13 runs (47 atoms): 216 to 1,490 s each on 32 vCPUs (AMD EPYC, Intel Xeon).", "r²SCAN+rVV10 relaxation under constant forces in VASP, 2 runs (47 atoms): 973 to 1,439 s each on 32 vCPUs (AMD EPYC).", "r²SCAN+rVV10 levels on a fine mesh in VASP (47 atoms): 1,160 s on 32 vCPUs (AMD EPYC).", "PBEsol relaxation under constant forces in VASP, 2 runs (47 atoms): 190 to 562 s each on 32 vCPUs (AMD EPYC, Intel Xeon).", "PBEsol levels on a fine mesh in VASP, 2 runs (47 atoms): 816 to 829 s each on 32 vCPUs (AMD EPYC).", "LDA permittivity and Born charges by perturbation theory in VASP (47 atoms): 966 s on 32 vCPUs (AMD EPYC).", "LDA relaxation under constant forces in VASP, 2 runs (47 atoms): 564 to 842 s each on 32 vCPUs (Intel Xeon).", "LDA levels on a fine mesh in VASP (47 atoms): 1,191 s on 32 vCPUs (Intel Xeon).", "HSE06 single point in VASP (47 atoms): 935 s on 32 vCPUs (Intel Xeon).", "dielectric-dependent hybrid single point in VASP (47 atoms): 966 s on 32 vCPUs (AMD EPYC)."]}